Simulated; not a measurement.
{"property": "how strain changes a point defect's energies", "host": "bcc Mo", "formula": "Mo", "defect": "Ge on a site of Mo", "symbol": "Ge_Mo", "method": "Plane-wave PAW DFT, in a supercell of 128 sites with 6×6×6 k-points, Methfessel–Paxton smearing of 0.2 eV and the defect's own symmetry, at 0 K and without vibrations, dispersion or spin–orbit coupling. It started on that site and was rattled and relaxed, and no other site was searched. PBEsol relaxed the atoms to 0.005 eV/Å without strain, and to 0.01 at each strain of the series. r²SCAN and RPBE each moved the atoms again, without strain. Each method has its own lattice and elastic constants, and its cutoff's middle is 390 eV in PBEsol, 450 eV in r²SCAN and 390 eV in RPBE. Each relaxed cell was searched for lower electronic states of that symmetry. A strained one starts from the unstrained structure and magnetic order, so another form may come lower under strain. Dipoles come from the stress less the perfect supercell's, averaged over the defect's own symmetry.", "known_error": "On about 4×4×4 k-points the main method (PBEsol, or RPBE in Fe, Co and Ni) missed 63 measured volumes of solutes and vacancies in elemental metals by just over 25% of their mean size on average, with every clear sign right, which narrowly fails a mark that was set beforehand. It was worst in iron and for both vacancies that were checked, whose contractions came out about twice the measured ones. No compound was checked. The series' departures from straight lines depend on the k-mesh, and are unsure.", "definitions": "Strain and stress are positive in tension. The conventional cell's a lies along x and its b in the plane of x and y, and tensors are listed as xx, yy, zz, yz, xz and xy. The elastic dipole is minus the formation energy's slope in the strain, with the atoms' chemical potentials fixed. The relaxation volume is that energy's slope in the pressure, where 1 Å³ is 6.24 meV/GPa. It's the crystal's change of volume at a fixed number of sites. An atom's listed neighbours are only its nearest, and may leave out bonds that are over about a tenth longer. Under biaxial strain the crystal is a film on the named plane with a free face, and under uniaxial stress a bar along the named direction with free sides, both by linear elasticity.", "notes": [], "host_crystal": {"space_group": "Im-3m", "a_b_c_Å": {"PBEsol": [3.13, 3.13, 3.13], "r²SCAN": [3.151, 3.151, 3.151], "RPBE": [3.175, 3.175, 3.175]}, "volume_per_atom_Å3": {"PBEsol": 15.33, "r²SCAN": 15.64, "RPBE": 16.0}, "bulk_modulus_GPa": {"PBEsol": 280, "r²SCAN": 272, "RPBE": 249}, "elastic_constants_in_PBEsol_GPa": {"C11": 498, "C12": 171, "C44": 106}}, "structure_in_PBEsol": {"point_group_within_0.04_Å": "m-3m", "in_words": "One Ge has 8 Mo at 2.73 Å, and lies on a site of Mo, which in the perfect crystal has 8 neighbours at a mean 2.71 Å.", "nearest_atoms_Å": ["Ge 0.00 0.00 0.00", "Mo 1.58 1.58 -1.58", "Mo -1.58 -1.58 1.58", "Mo -1.58 -1.58 -1.58", "Mo -1.58 1.58 -1.58", "Mo 1.58 1.58 1.58", "Mo 1.58 -1.58 -1.58", "Mo 1.58 -1.58 1.58", "Mo -1.58 1.58 1.58"]}, "Bader_charges_and_volumes_in_PBEsol": "Ge -0.42 e and 15.3 Å³", "elastic_dipole_eV": {"PBEsol": [-2.7, -2.7, -2.7, 0.0, 0.0, 0.0], "r²SCAN": [-2.8, -2.8, -2.8, 0.0, 0.0, 0.0], "RPBE": [-2.0, -2.0, -2.0, 0.0, 0.0, 0.0]}, "relaxation_volume_Å3": {"PBEsol": -1.5, "r²SCAN": -1.7, "RPBE": -1.3}, "slopes_of_the_formation_energy": {"meV_per_%_of_biaxial_strain": {"(1 1 0)": {"PBEsol": 29, "r²SCAN": 32, "RPBE": 23}}, "meV_per_%_of_strain_under_uniaxial_stress": {"[1 0 0]": {"PBEsol": 13, "r²SCAN": 14, "RPBE": 10}}}, "agreement_of_the_methods": "Each of the defect's volumes and slopes has 3 methods. Of the 3 that aren't close to zero, they agree on every sign, and their range is a median 28% of the largest size.", "series_in_PBEsol": {"hydrostatic_pressure": {"volume_change_%": [-1.5, 0.0, 1.5], "pressure_GPa": [4.34, 0.0, -4.06], "defect": {"change_in_formation_energy_meV": [-44, 0, 37], "mean_distance_from_Ge_to_its_8_nearest_Mo_Å": [2.719, 2.735, 2.751]}}, "biaxial_strain_on_(1 1 0)": {"strain_%": [-2.0, -1.0, 0.0, 1.0, 2.0], "stress_GPa": [-10.17, -4.84, 0.0, 4.36, 8.28], "volume_change_per_unit_strain": 1.09, "defect": {"change_in_formation_energy_meV": [-79, -34, 0, 26, 40], "mean_distance_from_Ge_to_its_8_nearest_Mo_Å": [2.712, 2.724, 2.735, 2.746, 2.758]}}, "uniaxial_stress_along_[1 0 0]": {"strain_%": [-1.0, 0.0, 1.0], "stress_GPa": [-4.2, 0.0, 4.0], "volume_change_per_unit_strain": 0.49, "defect": {"change_in_formation_energy_meV": [-20, 0, 7], "mean_distance_from_Ge_to_its_8_nearest_Mo_Å": [2.73, 2.735, 2.74]}}}, "run_times": ["PBEsol relaxation, in the DFT code (128 atoms): 46 s on 32 vCPUs (AMD EPYC).", "PBEsol relaxation and search for lower states of the perfect supercell, in the DFT code (128 atoms): 113 s on 32 vCPUs (AMD EPYC).", "PBEsol relaxation and search for lower states, in the DFT code (128 atoms): 584 s on 32 vCPUs (AMD EPYC).", "PBEsol relaxations and searches for lower states under strain of the perfect supercell, in the DFT code, 3 runs (128 atoms): 189 to 1,262 s each on 32 vCPUs (AMD EPYC).", "PBEsol relaxations and searches for lower states under strain, in the DFT code, 3 runs (128 atoms): 699 to 2,077 s each on 32 vCPUs (AMD EPYC, Intel Xeon).", "r²SCAN relaxation and search for lower states of the perfect supercell, in the DFT code (128 atoms): 97 s on 32 vCPUs (AMD EPYC).", "r²SCAN relaxation and search for lower states, in the DFT code (128 atoms): 575 s on 32 vCPUs (AMD EPYC).", "RPBE relaxation and search for lower states of the perfect supercell, in the DFT code (128 atoms): 63 s on 32 vCPUs (AMD EPYC).", "RPBE relaxation and search for lower states, in the DFT code (128 atoms): 260 s on 32 vCPUs (AMD EPYC)."]}